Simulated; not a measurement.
{"formula": "Ga4SbAs3", "space_group": "P-43m", "property": "point defect", "of": {"defect": "Sb on Ga's site"}, "method": {"name": "DD-RSH-CAM supercell at one k-point, with the atoms relaxed from where r²SCAN+rVV10 left them after a search in PBEsol, and corrected for its size, with r²SCAN+rVV10's changes of energy in a larger supercell of 96 atoms", "program": "VASP 6.6.1, with our DFT code for the band gap and the permittivities, and pydefect 0.10.1 for the correction", "known_error": "This sort of defect wasn't checked systematically, but donors' levels deeper than 0.1 eV were 0.4 eV from measured ones on average, and anion vacancies' 0.2 eV; those tests had no larger supercell and no relaxation in the hybrid."}, "notes": ["Those differ slightly, which adds to the error of any difference between the runs, and can by itself fail a check.", "Charges from +2 to 0 were calculated, in a supercell of 48 atoms whose images lie 10.0 Å apart. There, at one mean-value k-point, away from Γ, VASP relaxed nine defect structures with PBEsol, and then, with r²SCAN+rVV10, the best at each charge that the defect held. A relaxation stops, often at its first step in the second functional, once it is predicted to gain under 4 meV more in the first or 8 meV in the second, and that gain is counted. One that runs out of steps may have up to 50 meV left. The size correction (after Kumagai and Oba) uses a static permittivity of 13.4, from our DFT code's perturbation theory with r²SCAN. That functional gives this crystal a direct gap of only 0.49 eV, so the permittivity is a rough one, from a coarse k-mesh that avoids the points of high symmetry.", "Only the nearest neighbours are listed, so longer bonds may be left out.", "The remaining notes are on the crystal's structure and ground state.", "With spin–orbit coupling a gap in r²SCAN+rVV10 is usually too narrow, so it needn't be nearer the real one than the gap without."], "caution": "Some of these results are doubtful; see the notes after them.", "structure": {"cell": {"a": 5.764}, "sites": [["Ga", "4e", 0.2584, 0.2584, 0.2584], ["Sb", "1a", 0, 0, 0], ["As", "3c", 0, 0.5, 0.5]], "relaxed_in": "r²SCAN+rVV10", "starting_structure": "an ordered model of a disordered alloy, made by putting other elements into a structure from the Materials Project or the Crystallography Open Database and relaxing it with the learned potential PET-OMat"}, "values": {"host_band_gap_eV": 0.91, "stable_charges": [2, 1, 0], "further_charges_may_be_stable": true, "transition_levels": [{"charges": "+2/+1", "above_valence_band_eV": 0.58, "below_conduction_band_eV": 0.33}, {"charges": "+1/0", "above_valence_band_eV": 0.8, "below_conduction_band_eV": 0.11}], "capture_of_a_carrier": {"charge_before": 1, "captures": "hole", "zero_phonon_line_eV": 0.58, "relaxation_energy_eV": 0.28, "mean_phonon_energy_meV": 20, "huang_rhys_factor": 14.0, "classical_barrier_to_nonradiative_capture_eV": 0.08, "emission_peak_if_radiative_eV": 0.29, "emission_width_at_300_K_eV": 0.29}}, "ground_state": {"method": "r²SCAN+rVV10", "program": "our DFT code", "energy_above_hull_meV_per_atom": 29, "magnetic_order": "none"}, "notes_on_the_results": {"notes": ["VASP then relaxed the perfect cell and three of the defect's structures in DD-RSH-CAM, on the same lattice but without dispersion forces. The perfect cell's atoms moved by up to 0.01 Å, which gained 0.00 eV, and the defect's structures were given the same moves beforehand. The valence-band top is the perfect cell's highest level, moved by r²SCAN's step from its k-point to the true top. The gap of 0.91 eV is DD-RSH-CAM's by our DFT code on r²SCAN's structure, plus the 0.02 eV by which relaxing widened it at the cell's k-point. These values leave out spin–orbit coupling, which narrows the ground state's gap by 0.14 eV. DD-RSH-CAM's share of exact exchange falls from 100% at short range to 8% at long range, which is the inverse of the crystal's electronic permittivity, and is half way between at 0.4 Å.", "With r²SCAN+rVV10, VASP also relaxed the states that are stable or nearly so in a larger supercell, of 96 atoms whose images lie 14.1 Å apart, and corrected them likewise. That changed their energies by −0.04 eV at +2, −0.08 eV at +1 and −0.15 eV at 0. DD-RSH-CAM wasn't run in that cell, and its energies at those charges are given the same changes.", "As the Fermi level rises through the gap, the defect's charge goes from +2 to +1, then 0. (+2/+1) lies 0.58 eV above the valence-band top and 0.33 eV below the conduction-band bottom. (+1/0) lies 0.80 eV above the valence-band top and 0.11 eV below the conduction-band bottom. No negative state was found to be stable in the gap.", "Counting from the valence-band top, the study from r²SCAN+rVV10's energies, in HSE06's gap of 0.8 eV, has (+2/+1) at 0.32 eV; (+1/0) at 0.59 eV. That puts (+2/+1) 0.51 eV and (+1/0) 0.23 eV below HSE06's conduction-band bottom.", "At a charge of +2, it has 3 As at 2.59 Å and 1 Sb at 2.72 Å, where Ga had 3 As at 2.47 Å and 1 Sb at 2.57 Å. At a charge of +1, with one unpaired electron and 75% of the atoms' spin on three As and one Sb, it has 3 As at 2.65 to 2.69 Å and 1 Sb at 2.76 Å, where Ga had 3 As at 2.47 Å and 1 Sb at 2.57 Å. At a charge of 0, it has 3 As at 2.68 to 2.76 Å and 1 Sb at 2.79 Å, where Ga had 3 As at 2.47 Å and 1 Sb at 2.57 Å, and lies 0.4 Å off the site.", "The defect's own relaxation in DD-RSH-CAM gained 0.03 eV at +2, 0.02 eV at +1 and 0.02 eV at 0.", "At a charge of +1 the defect can capture a hole from the valence-band top, which frees 0.58 eV. The atoms then move, by 3.6 amu^½ Å in mass-weighted distance, and give 0.28 eV to phonons, so the emission peaks at 0.29 eV. Of that relaxation, 0.04 eV is the correction for the cell's size, mostly for the ions' polarisation beyond it. The motion and its forces are only those within the cell. By the forces that set off that motion, the phonons' mean energy is 20 meV, and so the Huang–Rhys factor is 14. That makes the band 0.18 eV wide at half its height in the cold, and 0.29 eV at 300 K. The two states' parabolas cross 0.08 eV up, which is the classical barrier to capture without light. Any error in DD-RSH-CAM's gap passes into these energies. Stiff modes rule the phonons' mean energy, so the Huang–Rhys factor is a lower bound. This hybrid's light wasn't checked against measurement.", "No run was made at a negative charge, since the search stops where PBEsol shows no level of the defect's own for more electrons, so such a state isn't ruled out.", "The charge +1 is stable by only 0.11 eV, which is within this method's error, so it may not be stable at all.", "The remaining notes are on the crystal's structure and ground state.", "In r²SCAN+rVV10, a gap as narrow as this crystal's is often half the real one, or less."]}, "run_times": {"this_property": ["Our DFT code, r²SCAN DFPT permittivity and Born charges with their ground state (8 atoms, 256 k-points, further k-points of its own for the field's response): 22 s on 16 vCPUs (AMD EPYC).", "Our DFT code, RPA@r²SCAN dielectric matrix at one q-point with its ground state (8 atoms, 4 k-points, 799 empty bands, 150 eV screening cutoff): 10 s on 16 vCPUs (AMD EPYC).", "Our DFT code, DD-RSH-CAM single point (8 atoms, 5×5×5 k-mesh): 27 s on 16 vCPUs (AMD EPYC).", "Our DFT code, DD-RSH-CAM's screened stand-in single point with band energies (8 atoms, 5×5×5 k-mesh, bands at 1 k-point): 43 s on 16 vCPUs (AMD EPYC).", "Our DFT code, r²SCAN single point, 2 runs (8 atoms): 6 s (54 k-points) and 8 s (256 k-points) on 4 vCPUs (AMD EPYC).", "Our DFT code, r²SCAN single point with band energies, 3 runs (8 atoms): from 4 s (5×5×5 k-mesh, bands at 4 k-points) to 14 s (128 k-points, bands at 48 k-points) on 4 vCPUs (AMD EPYC), summing to 25 s.", "Our DFT code, HSE06 single point with band energies (8 atoms, 5×5×5 k-mesh, bands at 1 k-point): 26 s on 16 vCPUs (AMD EPYC).", "Our DFT code, r²SCAN DFPT permittivity and Born charges with their ground state (8 atoms, 54 k-points): 3.7 min on 4 vCPUs (Intel Xeon Platinum 8259CL).", "Our DFT code, r²SCAN DFPT Γ-point phonons with their ground state (8 atoms, 54 k-points): 6.3 min on 4 vCPUs (AMD EPYC 9R45).", "pydefect, finite-size charge corrections, 12 runs: 2 to 3 s each on 4 vCPUs, summing to 28 s.", "Its runs, timed or not, include those on the perfect crystal, and the semilocal search for the defect's structures."]}}